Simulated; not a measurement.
{"property": "adsorption energy", "adsorbate": "AlMe3", "adsorbate_name": "trimethylaluminium", "adsorbate_formula": "C3H9Al", "surface": "bare hexagonal La₂O₃(0001)", "series": ["Adsorption of the methylaluminium chlorides on bare hexagonal La₂O₃(0001), changing the number of Cl", "Adsorption of compounds of Al on bare hexagonal La₂O₃(0001), changing the ligands", "Adsorption of the compounds MMe3 on bare hexagonal La₂O₃(0001), changing the central atom M", "Adsorption of AlMe3 on bare oxides, changing the oxide", "Adsorption of AlMe3 on hexagonal La₂O₃(0001), changing how the surface is ended"], "definition": "The energy of the slab with one adsorbate, less those of the relaxed clean slab and the free adsorbate, so that a negative one means binding. It has no zero-point, thermal or spin–orbit term.", "method": "Plane-wave PAW DFT, with a dipole correction and Gaussian smearing of 0.01 eV, extrapolated to none. r²SCAN+rVV10 relaxed the slabs at a cutoff of 570 eV with the Γ point. rev-vdW-DF2, RPBE-D3, HSE06-D3 and ωB97M-V are self-consistent single points on those structures, at 510 eV (570 for ωB97M-V). D3 is the dftd3 library's, with zero damping for RPBE and Becke–Johnson damping for HSE06. The free adsorbate is in a box, at Γ, relaxed from a conformer that the learned potential OrbMol chose. The DFT code's cutoffs are the middle of a smooth edge, and its single points have its search for lower electronic states. The slab's runs have no spin, and that with the adsorbate was tested for a magnetic state.", "slab": "The slab was cut from the bulk crystal, with 2 layers of five planes, of which the lowest is held. Its back is bare and relaxed. Its cell has 54 O and 36 La, and one adsorbate on one side, which is 0.83 per nm².", "search": "The learned potential PET-MAD with D3 and another learned potential proposed poses from 240 starts and 48 further moves. DFT took a few steps in 9 trials, and went on to relax 4. The search was for the whole molecule, and didn't look for its reactions, whose products may lie much lower. Starts were put in contact, so a barrier may lie between the gas and a structure here.", "known_errors": "Against 25 measured energies of small molecules on bare MgO, TiO₂ and ZnO, r²SCAN+rVV10 passed our check. It missed them by 0.12 eV on average (20% of their mean), always binding too strongly, and changes between like cases by 0.08 eV (23%). The other methods' errors in the energies were 9% in rev-vdW-DF2, 17% in RPBE-D3, 24% in HSE06-D3 and 19% in ωB97M-V. None of those adsorbates had Al, so this case counts as unchecked. In 76 adsorptions of molecules on silicon and, less often, its oxide and nitride, mostly weak ones, the mean differences from our values corrected to CCSD(T) were 8% (0.05 eV) for r²SCAN+rVV10, 10% for rev-vdW-DF2, 12% for ωB97M-V, 15% for RPBE-D3 and 17% for HSE06-D3. In 70 random cases, two searches that were at least as thorough as this one differed by over 0.05 eV in five (by up to 1.2 eV, or about 50%), and in a sixth only one of them found a minimum with the molecule whole. So a lower structure is missed in a few per cent or more. In 25 cases, 1.3 to 2 times the area moved the energy by 0.02 eV on average (1%), and 0.19 at most. In 27 cases on nine crystalline faces, a slab half as thick again moved it by 0.01 eV on average (1%) and 0.08 at most, but on rutile TiO₂(110) the thickness moved it by up to 0.3 eV (12%).", "notes": ["The energies count from a single molecule, but its vapour can be largely dimers or larger clusters, from which it would bind less strongly."], "adsorption_energy_eV": {"r²SCAN+rVV10": -2.55, "rev-vdW-DF2": -2.15, "RPBE-D3": -1.95, "HSE06-D3": -2.81, "ωB97M-V": -2.56}, "agreement": "The 5 functionals agree on the sign. They span 0.86 eV, or 34% of r²SCAN+rVV10's value.", "the_same_from_half_of_Al2Me6_eV": {"r²SCAN+rVV10": -1.99, "rev-vdW-DF2": -1.71, "RPBE-D3": -1.54, "HSE06-D3": -2.29, "ωB97M-V": -2.08}, "log10_of_the_desorption_rate_per_s": {"about": "Only an estimate, which takes the binding energy for the barrier. Its prefactor of 1e16 per second is assumed, and could be off by two or three powers of ten. Each 0.1 eV of error in the energy is about another, and r²SCAN+rVV10 mostly binds too strongly, so the true rate is probably higher, and may lie outside the range. A reaction may come first.", "150 °C": {"r²SCAN+rVV10": -14, "range_over_the_functionals": [-17, -7]}, "300 °C": {"r²SCAN+rVV10": -6, "range_over_the_functionals": [-9, -1]}}, "in_r²SCAN+rVV10": {"geometry": {"about": "A bond here is a distance within 0.4 Å of the sum of two covalent radii, or 0.3 Å with H.", "binding": "Its Al is bonded to 1 O of the surface; 3 of its C are each bonded to 1 La of the surface.", "bonds_to_the_surface": {"adsorbate Al (which had bonds to 3 C) to surface O (which had bonds to 3 La)": {"ang": [1.81], "bond_index_ICOBI": [0.53]}, "adsorbate C (which had bonds to 1 Al and 3 H) to surface La (which had bonds to 6 O)": {"ang": [3.05, 3.05, 3.05], "bond_index_ICOBI": [0.12, 0.12, 0.12]}}, "height_of_its_lowest_Al_over_the_outermost_O_ang": 1.93, "its_most_changed_bonds_free_and_adsorbed_ang": {"Al–C": [[1.953, 2.004], [1.953, 2.004], [1.953, 2.004]]}, "angles_free_and_adsorbed_deg": {"at its bonded Al": [[120.0, 120.0, 120.0], [112.8, 112.8, 112.8]]}, "largest_move_in_the_slab_but_for_H_ang": {"O": 0.09}, "shortest_distance_to_its_periodic_images_ang": 6.54}, "parts_of_the_energy_eV": {"straining_the_slab": 0.22, "straining_the_adsorbate": 0.46, "joining_the_two_in_those_shapes": -3.23}, "rVV10's_term_within_the_whole_eV": -0.41, "bader_charges_e": {"net_on_the_adsorbate's_atoms": 0.02, "at_its_closest_bonds_before_and_after": {"adsorbate Al (which had bonds to 3 C)": [2.35, 2.43], "surface O (which had bonds to 3 La)": [-1.38, -1.54], "adsorbate C (which had bonds to 1 Al and 3 H)": [-0.75, -0.75], "surface La (which had bonds to 6 O)": [2.09, 2.1]}}, "dipole_of_the_free_adsorbate_debye": 0.0, "shift_of_the_vacuum_level_on_adsorption_eV": 0.43, "structure": {"about": "In Å, from the slab's nearest atom, with z along the outward normal.", "cell_ang": [[11.786, 0.0, 0.0], [-5.893, 10.207, 0.0], [0.0, 0.0, 31.0]], "adsorbate": ["Al 0.00 0.00 1.81", "C 1.67 -0.96 2.36", "H 1.74 -2.03 2.09", "H 1.66 -0.96 3.46", "H 2.62 -0.49 2.09", "C 0.00 1.93 2.36", "H 0.89 2.52 2.09", "H 0.00 1.92 3.46", "H -0.89 2.52 2.09", "C -1.67 -0.96 2.36", "H -2.62 -0.49 2.09", "H -1.74 -2.03 2.09", "H -1.66 -0.96 3.46"], "nearest_atoms_of_the_slab": ["O 0.00 0.00 0.00", "O 3.96 0.01 -0.14", "O -1.99 3.42 -0.14", "O 1.97 -3.43 -0.14", "O -1.97 -3.43 -0.14", "O 1.99 3.42 -0.14", "O -3.96 0.01 -0.14", "La 2.03 -1.17 -0.66", "La 0.00 2.34 -0.66", "La -2.03 -1.17 -0.66"]}}, "orbital_levels_from_the_vacuum_eV": {"about": "A thin slab's edges differ from a thick crystal's, and may be those of either face. An empty level within 1.2 eV of the vacuum is left out.", "r²SCAN+rVV10": {"clean_slab_over_the_whole_zone": {"highest_filled": -5.74, "lowest_empty": -1.34}, "free_adsorbate": {"highest_filled": -6.51}, "clean_slab_on_the_mesh": {"highest_filled": -5.81, "lowest_empty": -1.34}, "with_the_adsorbate_on_the_mesh": {"highest_filled": -6.14, "lowest_empty": -1.78, "shares_of_those_on_the_adsorbate": [0.67, 0.0]}}, "HSE06": {"clean_slab_over_the_whole_zone": {"highest_filled": -6.36}, "free_adsorbate": {"highest_filled": -7.15}, "clean_slab_on_the_mesh": {"highest_filled": -6.44}, "with_the_adsorbate_on_the_mesh": {"highest_filled": -6.74, "lowest_empty": -1.46, "shares_of_those_on_the_adsorbate": [0.75, 0.01]}}}, "runs_below": "They are those on the slab with its adsorbate, and any that ran out of memory. The references' had like inputs, and are left out with their warnings. The first steps were stopped after six on purpose, which the DFT code can call a failure.", "run_times": ["relaxations with a learned potential, and not DFT (103 atoms): 32 s on one shared H100.", "search for poses with the learned potential PET-MAD-S 1.6.0 and D3 (103 atoms): 1,291 s on 16 vCPUs (AMD EPYC).", "r²SCAN+rVV10 first steps from several poses in the DFT code, 3 runs (103 atoms): 80 to 469 s each on 8 vCPUs (AMD EPYC).", "r²SCAN+rVV10 relaxation, 3 runs (103 atoms): 76 to 162 s each on 8 vCPUs (AMD EPYC).", "r²SCAN+rVV10 single point (103 atoms): 221 s on 8 vCPUs (AMD EPYC).", "rev-vdW-DF2 and RPBE single points (103 atoms): 66 s on 8 vCPUs (AMD EPYC).", "HSE06 single point (103 atoms): 14 s on one H200.", "ωB97M-V single point (103 atoms): 29 s on one H200.", "run in the DFT code that needed more memory: 50 s on 8 vCPUs (AMD EPYC)."]}